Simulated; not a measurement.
{"formula": "Rb2AgVS4", "space_group": "Fddd", "property": "each d shell's own U and V, and the gap and moments with them", "method": {"name": "linear response for U and V, starting from the crystal as relaxed in r²SCAN+rVV10", "program": "dft", "settings": {"element": "V"}, "run_in": "PBEsol+U+V", "as_run": ["The DFT code calculated U and V by linear response in PBEsol, without spin and with no atom moved, and repeated that until they were self-consistent."], "by_quantity": ["band gap: PBEsol with its own U and V"], "in_general": "U, the repulsion within a d shell, and V, that with the ligands' p shells, come from their occupations' response to shifted levels, self-consistently in PBEsol, on the ground state's structure and magnetic order. A U belongs to its functional and orbitals, here the 2+ ions'. Gaps missed measured ones by 0.7 eV on average. A 3d oxide's valence top can be falsely O p, as in LiCoO₂. The DFT code calculates the states, their responses and each U and V. Our own scripts take means, gaps and orbitals' shares from its outputs, and the middle of any V that it gives only as a range.", "caveats": ["U and V are calculated, but the orbitals on which they act were chosen here partly for giving gaps nearer to some measured ones, perhaps including this crystal's."]}, "notes": ["The DFT code calculated U and V by linear response in PBEsol, without spin and with no atom moved, and repeated that until they were self-consistent.", "The d shell is full on Ag, which gets no U, since a full shell barely responds."], "structure": {"origin_choice": 2, "cell": {"a": 5.784, "b": 13.261, "c": 22.892}, "sites": [["Rb", "16g", 0.125, 0.125, 0.4439], ["Ag", "8a", 0.125, 0.125, 0.125], ["V", "8b", 0.125, 0.125, 0.625], ["S", "32h", 0.0796, 0.2773, 0.9309]], "relaxed_in": "r²SCAN+rVV10", "starting_structure": "a measured one from the Crystallography Open Database"}, "values": {"mean_U_by_linear_response_in_eV": 5.35, "mean_V_to_the_ligands_by_linear_response_in_eV": 0.5, "band_gap_by_PBEsol+U+V_in_eV": 1.8, "largest_moment_of_an_atom_by_PBEsol+U+V_in_μB": 0, "d_share_of_the_valence-band_top_by_PBEsol+U+V_in_%": 18}, "notes_on_the_results": {"notes": ["U: V 5.35 eV. V: V–S 0.50 eV at 2.17 Å.", "Raising the d levels of one V atom drives electrons out of its shell at 0.810 per eV with the potential held, and at 0.150 once the other electrons have responded. U is roughly the difference of those two rates' reciprocals.", "Occupations of the natural d orbitals, out of 1: V, 3.47 electrons, 0.45, 0.42 × 2, 0.22 × 2 of each spin.", "Band gap: U and V give 1.80 eV, the same U alone gives 1.57 eV, and plain PBEsol gives 1.31 eV.", "Within 0.3 eV of the k-mesh's band edges, the valence band is 79% S p and 17% Ag d, and the conduction band 62% V d and 23% S p. Here d is counted on the 2+ ions' orbitals."]}, "run_times": {"this_calculation": ["PBEsol+U+V self-consistent Hubbard parameters by DFPT with ground states and bands (16 atoms, 5 k-points, 5-point q-mesh): 2.0 min on 16 vCPUs (AMD EPYC)."]}}